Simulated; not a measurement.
{"formula": "NbV2Ga4", "space_group": "I4/mmm", "property": "magnetic moments under pressure", "method": {"name": "r²SCAN, from cells of slightly less and more volume with the shape and atoms relaxed, at 0 K", "program": "dft", "known_error": "In our tests of r²SCAN on three strongly magnetic metals, the net moment's fall with pressure was within 12% of the measured one in two of them, but three times too small in YFe₂, and in 29 crystals whose d ln m/d ln V was 1 or more, another meta-GGA found no magnetic order in half, and typically differed by a factor of two in the rest."}, "caution": "The crystal's structure or ground state is in some doubt; see the notes after the results.", "structure": {"cell": {"a": 6.37, "c": 5.167}, "sites": [["Nb", "2a", 0, 0, 0], ["V", "4d", 0, 0.5, 0.25], ["Ga", "8h", 0.3016, 0.3016, 0]], "relaxed_in": "r²SCAN", "starting_structure": "a calculated one from the Alexandria database"}, "values": {"log_moment_slope_with_log_volume": 2.19, "hydrostatic_bulk_modulus_GPa": 136}, "ground_state": {"method": "r²SCAN", "program": "dft", "energy_above_hull_meV_per_atom": 0, "magnetic_order": "antiferromagnetic"}, "notes_on_the_results": {"notes": ["With 2% less and more volume (steps of 0.02 in ln V), and the shape and atoms relaxed, in the same magnetic order, the pressure changes by +2.84 and −2.59 GPa, which is a bulk modulus of 136 GPa. Each 1% of volume changes a by 0.29% and c by 0.42%.", "The integral of the spin density's size, which is 0.58 μB per atom, changes by −4.42% when squeezed and by +4.34% when stretched, so d ln m/d ln V is 2.19.", "The remaining notes are on the crystal's structure and ground state.", "Only some starts reach its moments, and DFT often gives such a metal moments that the real one lacks, so this one's may not be real."]}, "run_times": {"this_property": ["r²SCAN relaxation in a fixed cell, 5 runs (14 atoms, 432 k-points, spin-polarised): from 18 s (1 step) to 33 s (2 steps) on 16 vCPUs (AMD EPYC), summing to 2.1 min."]}}